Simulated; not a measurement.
{"formula": "RhPt2Au", "space_group": "R-3m", "property": "magnetic ground state among collinear orders", "method": {"name": "r²SCAN", "program": "dft", "known_error": "On metals with no moment on V to Ni or in an f shell in our tests, it told rightly whether a magnet has a net moment or is an antiferromagnet in 4 of 7, gave moments to 7 of 18 that have no magnetic order, and made weak magnets' moments several times too large. Its competing phases and elements may have used any of our builds. Put on one zero, their energies agreed within 0.13 meV per atom in nine of ten, but about one magnetic run in fifty ended in another state."}, "notes": ["The moments are spins alone, and a site's is that within a sphere whose radius is about 0.4 of its atom's shortest bond.", "The values with spin–orbit coupling rest on a further run, with no atom moved and the spins started along c. All the others leave it out.", "The magnetic orders were compared without spin–orbit coupling, which is strong on Rh, and can change which is lowest.", "r²SCAN can give a metal moments that are too large, or that the real one lacks, and can choose the wrong order."], "caution": "Some of these results are doubtful; see the notes after them.", "structure": {"cell": {"a": 2.794, "c": 27.654}, "sites": [["Rh", "3a", 0, 0, 0], ["Pt", "6c", 0, 0, 0.2537], ["Au", "3b", 0, 0, 0.5]], "relaxed_in": "r²SCAN", "starting_structure": "a calculated one from the Alexandria database"}, "values": {"magnetic_order": "ferromagnetic", "kind_of_order_is_decided_in_this_method": false, "net_moment_μB_per_formula_unit": 2.02, "magnetisation_T": 0.38, "site_moments_μB": {"Rh": 1.26, "Pt": 0.39}, "spin_polarisation_at_fermi_level_percent": -16, "with_spin_orbit": {"sizes_of_spin_moments_μB": {"Rh": 0.89, "Pt": 0.26}, "net_spin_moment_μB_per_formula_unit": 1.37}, "without_it_on_the_same_k_points": {"sizes_of_spin_moments_μB": {"Rh": 1.25, "Pt": 0.38}, "net_spin_moment_μB_per_formula_unit": 1.99}, "list_of_orders": [{"order": "parallel spins", "energy_meV_per_magnetic_atom": 0}, {"order": "spins opposed in none of the Rh–Rh pairs at 2.79 Å and all at 9.38 Å", "energy_meV_per_magnetic_atom": 3.7}, {"order": "spins opposed in 1/3 of the Rh–Rh pairs at 2.79 Å and 1/6 at 9.38 Å (0.6 μB on Rh)", "energy_meV_per_magnetic_atom": 34}, {"order": "spins opposed in 1/3 of the Rh–Rh pairs at 2.79 Å and 5/6 at 9.38 Å (0.5 μB on Rh)", "energy_meV_per_magnetic_atom": 34}]}, "ground_state": {"method": "r²SCAN", "program": "dft", "energy_above_hull_meV_per_atom": 48}, "notes_on_the_results": {"notes": ["By their coarse meshes of k-points, the list's energies can be several meV off.", "The polarisation is averaged over about 0.1 eV, and is negative since it favours the minority spin.", "The magnetic order is undecided, since the lowest states are too close to rank with confidence. One of them has opposed spins and no net moment, and the values are for another.", "This is the lowest state found from nine collinear starts. The list's distances and energies, per Rh, are from rougher runs with fewer k-points, on the structure relaxed from parallel spins. With the two compared states relaxed and with the full k-points, the best other state lies 3.5 meV per Rh higher. The list leaves out the state without moments, which lies at +49."]}}